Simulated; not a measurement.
{"formula": "Ta7Fe6B8", "space_group": "P6/m", "property": "relaxed structure and formation energy", "method": {"name": "r²SCAN", "program": "dft", "known_error": "On magnetic metals in our tests, it missed measured formation enthalpies by 0.08 eV per atom and volumes by 2% on average. Its competing phases and elements may have used any of our builds. Put on one zero, their energies agreed within 0.13 meV per atom in nine of ten, but about one magnetic run in fifty ended in another state."}, "notes": ["A learned potential took the relaxation's first steps, and DFT finished it. No distortion of lower symmetry was looked for, except any that an order of spins or orbitals brings, so the crystal may be unstable against one.", "The values with spin–orbit coupling rest on a further run, with no atom moved and the spins started along c. All the others leave it out.", "The hull is built from a list of measured and predicted phases of these elements, in the same method. Most of those were relaxed by a learned potential and then loosely by DFT, which in a few left the potential's cell as it was.", "In our tests the cohesive energies of 22 transition metals missed by 0.4 eV per atom on average, and a compound carries its elements' errors in proportion.", "The states at the Fermi level are averaged over about 0.1 eV.", "A label such as Ta1 counts that element's sites, in the structure's order.", "The formation energy is relative to bcc Ta, ferromagnetic bcc Fe and α-rhombohedral B.", "Our list of phases has no other structure of this formula, so none was compared.", "r²SCAN puts the magnetic metals Cr, Fe and Co too low in energy beside many of their compounds, so one that has been made can seem unstable, most of all where that element is among its competing phases. In our tests, the formation energies of CoSb, Co₂P, Zr₂Co, HfCo₂, FeGe, FeSi and Cr₃Si lay about 0.1 to 0.2 eV per atom above measured ones, but those of Pt's alloys with Cr or Fe (CrPt₃, FePt, FePt₃ and Fe₃Pt) lay about as far below.", "r²SCAN can give a metal moments that are too large, or that the real one lacks, and can choose the wrong order."], "caution": "Some of these results are doubtful; see the notes after them.", "values": {"formation_energy_eV_per_atom": -0.588, "energy_above_hull_meV_per_atom": 44, "cohesive_energy_eV_per_atom": 6.93, "band_gap_eV": 0.0, "states_at_fermi_level_per_eV_per_atom": 0.25, "unenhanced_sommerfeld_coefficient_mJ_per_K2_per_mol_of_atoms": 0.58, "density_g_per_cm3": 12.43, "volume_Å3_per_atom": 10.74, "magnetic_order": "antiferromagnetic", "kind_of_order_is_decided_in_this_method": true, "net_moment_μB_per_formula_unit": 0.0, "formation_energy_with_spin_orbit_eV_per_atom": -0.589, "band_gap_with_spin_orbit_eV": 0.0, "states_at_fermi_level_with_spin_orbit_per_eV_per_atom": 0.25, "dimensions_of_bonding": 3, "is_polar": false, "nearest_neighbours_Å": {"B–B": 1.84, "Fe–B": 2.17, "Ta–B": 2.38}, "neighbours": {"Ta1": "12 B at 2.43 Å and 8 Ta (6 at 3.10 and 2 at 3.18 Å)", "Ta2": "5 B (4 at 2.38 and 1 at 2.46 Å), 6 Fe (4 at 2.65 and 2 at 2.68 Å) and 6 Ta (3 at 3.10, 2 at 3.18 and 1 at 3.26 Å)", "Fe": "3 B (2 at 2.17 and 1 at 2.30 Å), 3 Fe (2 at 2.55 and 1 at 2.78 Å) and 6 Ta (4 at 2.65 and 2 at 2.68 Å)", "B1": "6 Fe at 2.17 Å and 3 Ta at 2.46 Å", "B2": "2 B at 1.84 Å (120° apart), 1 Fe at 2.30 Å and 6 Ta (4 at 2.38 and 2 at 2.43 Å)"}, "lowest_mixture_of_other_formulas": [{"formula": "Ta2FeB2", "space_group": "P4/mbm", "share_of_atoms": 0.833, "formation_energy_eV_per_atom": -0.717}, {"formula": "Fe2B", "space_group": "I4/mcm", "share_of_atoms": 0.143, "formation_energy_eV_per_atom": -0.243, "structure_is_from": "the Materials Project"}, {"formula": "Fe", "share_of_atoms": 0.024}], "energy_above_that_mixture_meV_per_atom": 44}, "structure": {"cell": {"a": 9.048, "c": 3.18}, "sites": [["Ta", "1a", 0, 0, 0], ["Ta", "6j", 0.0842, 0.3772, 0], ["Fe", "6k", 0.161, 0.6453, 0.5], ["B", "2c", "1/3", "2/3", 0], ["B", "6k", 0.0716, 0.8422, 0.5]], "relaxed_in": "r²SCAN", "before_relaxation": {"source": "a guess, made by putting other elements into another crystal's structure, and relaxing or resizing it with learned potentials", "space_group": "P6/m", "cell": {"a": 9.011, "c": 3.184}, "sites": [["Ta", "1a", 0, 0, 0], ["Ta", "6j", 0.0836, 0.379, 0], ["Fe", "6k", 0.1619, 0.6465, 0.5], ["B", "2c", "1/3", "2/3", 0], ["B", "6k", 0.0727, 0.8419, 0.5]]}}, "notes_on_the_results": {"notes": ["The relaxed crystal is itself among the listed phases, one built by analogy with a form of Ta₇Ru₆B₈.", "A non-collinear magnetic order, of which none was calculated, is likely to be lower.", "In its magnetic order, a distortion shifts atoms by up to 0.01 Å, which is averaged out in the structure that is given."]}, "run_times": {"relaxation_and_ground_state": ["The learned potential PET-OMat, first guess at the structure, which DFT may not use (21 atoms): 10 s on 4 vCPUs (AMD EPYC).", "r²SCAN single point (21 atoms, 63 k-points, spin-polarised): 17 s on 4 vCPUs (AMD EPYC).", "r²SCAN single point, 25 runs: from 6 s (21 atoms, 300 k-points, light settings) to 2.4 min (42 atoms, 216 k-points, spin-polarised, light settings) on 16 vCPUs (AMD EPYC), summing to 14 min.", "r²SCAN relaxation, 8 runs (spin-polarised): from 23 s (21 atoms, 300 k-points, 5 steps) to 72 s (21 atoms, 192 k-points, 6 steps) on 16 vCPUs (AMD EPYC), summing to 6.2 min.", "r²SCAN single point with band energies (21 atoms, 384 k-points, bands at 280 k-points, spin-polarised): 1.9 min on 16 vCPUs (AMD EPYC).", "r²SCAN single point with density of states (21 atoms, 120 k-points, 960-point k-mesh for the density of states, spin-polarised): 64 s on 16 vCPUs (AMD EPYC).", "r²SCAN+SOC single point with density of states (21 atoms, 120 k-points, 960-point k-mesh for the density of states): 4.8 min on 16 vCPUs (AMD EPYC).", "Together these used 7.5 vCPU-hours."]}}